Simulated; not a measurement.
{"step": "CH3C(CH2)CH3* → CH3C(CH)CH3* + H*", "face": "RuAl(110)", "about": "Part of a network of reactions for the thermal atomic layer deposition of RuAl on itself. The slab was cut from the crystal at rev-vdW-DF2's lattice (a = 2.993 Å), and is 6.3 Å thick, with its lowest 50% of atoms held and Al and Ru outermost. In rev-vdW-DF2 its surface energy is 42% above that of the lowest face that was tried, (100), at chemical potentials midway between those of the film's equilibria with its two neighbouring solids. In rev-vdW-DF2's tests of this slab with Cl, CO and an adatom, a finer k-mesh than the energies' moved an energy of adsorption by up to 0.007 eV (0.4%), a wider cell (where the site was the same) by 0.01 eV (0.6%), and more held layers by 0.05 eV (2.7%), where the percentages are of those energies' mean size. The clean slab has no moment in rev-vdW-DF2, but r²SCAN+rVV10 has a magnetic state that is 1 meV an atom lower, which isn't used.", "method": "Plane-wave PAW DFT in our DFT code. rev-vdW-DF2 made the structures and vibrations, from starts that learned potentials proposed, and r²SCAN+rVV10, optB88-vdW and RPBE are single points on those structures. optB88-vdW is close kin to rev-vdW-DF2, so their agreement shows little, and RPBE has no dispersion, so it binds large fragments too weakly. A star marks what is adsorbed. Each fragment is alone in its cell on a clean face, where a film that grows is crowded and rough. Energies are electronic, with no zero-point energy unless they say so. The slab is Al32Ru32, with its lowest 32 atoms held, in a cell of 1.01 nm² by 25 Å, with a dipole correction. Its k-mesh is 2×2 shifted for structures and 3×3 for energies, which are extrapolated from a Gaussian smearing of 0.2 eV. Each energy had a search for lower electronic states. rev-vdW-DF2's also tested for a magnet, and the other methods have spin only where it found one. Wavenumbers are with the slab held still, so by the reduced mass the stretch of a bond to one of its atoms is too low, by up to about half where that atom is much the lighter. Reactants and products are each at their lowest found, and apart, from runs that aren't among those timed here. Free molecules and solids were relaxed in rev-vdW-DF2 too, in cells and meshes of their own, and each method has one cutoff for them and the slab. Atoms count as bonded within 1.22 times the sum of their covalent radii plus 0.1 Å, and hollows of different stacking aren't told apart.", "search": "The learned potential PET-MAD began 18 scans and 40 guesses with the bonds half made, and refined the lowest, which it also tried at 24 other places. Another learned potential climbed from 32 copies of the lowest tops. DFT tried 1 of the lowest paths, and a lower one may exist. Moves between sites and conformers are taken to be faster than the step. One calculator jumped between all these structures, which is the likely cause of any warning on its trajectory's energy.", "known_errors": ["Against 15 barriers of small molecules on Ru, Rh, Ir and NiAl, derived from measurements (three are those of functionals that match molecular beams, one of them RPBE), the mean absolute error was 0.41 eV (46% of the mean size) in rev-vdW-DF2, 0.50 (55%) in r²SCAN+rVV10, 0.35 (39%) in optB88-vdW and 0.16 (18%) in RPBE. On average rev-vdW-DF2 put the 7 from the gas 0.56 eV (77%) too low, the 5 splittings on the surface 0.29 eV (31%) too low and the 3 recombinations 0.28 eV (22%) too high. In rev-vdW-DF2, 29 differences between them of over 0.2 eV (0.87 on average) were 58% off, and 86% had the right sign. So rev-vdW-DF2 missed our pass mark (0.2 eV and 25%, with differences under 50% off and 85% right in sign). RPBE met it. Trends between faces are barely tested. No measured case had a halogen, a precursor or a large ligand, or was on Mo or a silicide.", "A random 162 steps were searched again on PET-MAD alone, about three times as hard and from another seed. In rev-vdW-DF2 its top was over 0.1 eV lower (about 14% of a typical barrier) in 24, and that much higher in 11. Only 10 of the lower ones were converged saddles that lead to the products, and those were at most 0.5 eV lower.", "As a test of the program alone, VASP made r²SCAN+rVV10 single points on the same structures for 1099 steps of smaller fragments without spin. Its barriers differed from our DFT code's by a mean 0.004 eV (0.6% of their mean size), and by at most 0.03."], "outcome": "The top is a saddle that was converged on DFT's forces, with a negative curvature along its mode. DFT relaxations from its two sides gave the structures before and after it. Those could stop at 0.05 eV/Å, so either may be a shelf and no true minimum.", "top_above_the_reactants_eV": {"rev-vdW-DF2": 0.3, "r²SCAN+rVV10": 0.3, "optB88-vdW": 0.35, "RPBE": 0.34, "range": "0.05 eV, 16% of their mean size (0.05 eV without RPBE)"}, "top_above_the_free_molecule_eV": {"rev-vdW-DF2": -0.98, "r²SCAN+rVV10": -1.16, "optB88-vdW": -0.85, "RPBE": 0.15, "range": "1.31 eV, 167% of their mean size (0.31 eV without RPBE)", "signs": "differ, but only by RPBE's"}, "reaction_energy_eV": {"rev-vdW-DF2": -0.14, "r²SCAN+rVV10": -0.24, "optB88-vdW": -0.09, "RPBE": -0.09, "range": "0.15 eV, 107% of their mean size (0.15 eV without RPBE)", "signs": "agree"}, "rates": {"about": "By transition-state theory, at kT/h over the highest in free energy of the top and the two sides, with no tunnelling, diffusion or count of equivalent paths. Where two fragments meet, a constant is per site, and is to be multiplied by both coverages. The adsorbate's atoms vibrate harmonically on a rigid slab, with imaginary modes and those under 50 cm⁻¹ raised to that, which understates the entropy of what is loosely bound.", "°C": [200, 300, 400], "forward": {"rev-vdW-DF2_zero_point_change_to_the_top_eV": -0.13, "rev-vdW-DF2_prefactor_over_the_top_at_300_°C_per_s": "5.9e+12", "log10_rate_constant_per_s": {"rev-vdW-DF2": [10.9, 11.3, 11.6], "r²SCAN+rVV10": [10.9, 11.3, 11.5], "optB88-vdW": [10.4, 10.8, 11.2], "RPBE": [10.5, 11.0, 11.3], "range": [0.5, 0.5, 0.4], "range_without_RPBE": [0.5, 0.5, 0.4]}}, "backward": {"rev-vdW-DF2_zero_point_change_to_the_top_eV": -0.01, "rev-vdW-DF2_prefactor_over_the_top_at_300_°C_per_s": "1.0e+13", "log10_rate_constant_per_s": {"rev-vdW-DF2": [8.4, 9.2, 9.8], "r²SCAN+rVV10": [7.3, 8.3, 9.1], "optB88-vdW": [8.3, 9.2, 9.8], "RPBE": [8.4, 9.3, 9.9], "range": [1.1, 1.0, 0.8], "range_without_RPBE": [1.1, 0.9, 0.7]}}, "from_the_gas": {"about": "Of an ideal gas that is trapped at every collision, and then either leaves or takes this step, on 15 sites a nm².", "collisions_per_site_and_s_at_10_Pa": [11000.0, 9800.0, 9000.0], "log10_chance_per_collision": {"rev-vdW-DF2": [0.0, 0.0, 0.0], "r²SCAN+rVV10": [0.0, 0.0, 0.0], "optB88-vdW": [0.0, 0.0, 0.0], "RPBE": [-5.3, -5.1, -5.0], "range": [5.3, 5.1, 5.0], "range_without_RPBE": [0.0, 0.0, 0.0]}}}, "in_rev-vdW-DF2": {"apart": {"CH3C(CH2)CH3*": "C to 1 Al and 2 Ru; C to 1 Ru", "CH3C(CH)CH3*": "C to 1 Al and 2 Ru; C to 1 Ru", "H*": "H to 2 Ru"}, "along_the_path": {"before": {"eV_against_the_top_on_the_structures_mesh": -0.31, "parting_C1–H2_Å": 1.15, "bonded": "C to 1 Al and 2 Ru; H to 1 Ru; C to 1 Ru"}, "top": {"eV_against_the_top_on_the_structures_mesh": 0.0, "parting_C1–H2_Å": 1.6, "bonded": "C to 1 Al and 2 Ru; H to 1 Ru; C to 1 Ru"}, "after": {"eV_against_the_top_on_the_structures_mesh": -0.51, "parting_C1–H2_Å": 2.9, "bonded": "C to 1 Al and 2 Ru; H to 2 Ru; C to 1 Ru"}}, "at_the_top": {"bonds_to_the_slab_Å": {"C1–Ru(s)": [2.13, 2.21], "C1–Al(s)": [2.26], "H2–Ru(s)": [1.67], "C4–Ru(s)": [2.22]}, "own_bonds_Å": {"C1–C4": 1.45, "C4–C5": 1.52, "C4–C9": 1.52}, "bader_charge_e": -0.62, "bader_charges_e": {"C1": -0.5, "C4": -0.07, "C5": 0.03, "C9": 0.02}, "work_function_eV": {"clean": 4.91, "with_it": 4.46}, "d_band_centre_of_the_bonded_atoms_when_clean_eV": -0.83, "largest_move_of_a_slab_atom_Å": 0.19, "wavenumbers_cm-1": "782i 75 117 147 216 230 255 275 355 395 435 500 589 790 920 934 965 1006 1038 1097 1228 1281 1340 1359 1405 1418 1433 1442 1788 2760 2882 2891 2950 2974 2996 3009", "structure_Å": "C1 0.00 0.00 1.59; H2 -1.24 -0.99 1.77; H3 0.80 -0.65 2.01; C4 -0.05 1.26 2.30; C5 1.14 1.56 3.21; H6 0.94 1.15 4.22; H7 2.07 1.12 2.84; H8 1.28 2.64 3.32; C9 -1.34 1.76 2.93; H10 -1.36 2.86 3.00; H11 -2.24 1.43 2.39; H12 -1.41 1.36 3.96; Al(s) 1.31 -0.80 -0.06; Ru(s) -1.35 -0.74 0.12; Ru(s) 0.35 1.64 0.15"}}, "notes": ["No barrier was sought between the gas and its adsorbed state."], "run_times": ["a search for a fragment's poses with the learned potential PET-MAD (76 atoms): 467 s on 16 vCPUs (Intel Xeon).", "a search for a step's saddles with the learned potential PET-MAD (76 atoms): 767 s on 16 vCPUs (AMD EPYC).", "rev-vdW-DF2 search for a saddle and its ends in our DFT code, with the learned potential PET-MAD choosing the steps (76 atoms): 439 s on 16 vCPUs (AMD EPYC).", "rev-vdW-DF2 relaxation of a slab in our DFT code (64 atoms): 22 s on 16 vCPUs (AMD EPYC).", "rev-vdW-DF2 single point on a slab in our DFT code, with a search for lower electronic states, 3 runs (64 to 76 atoms): 15 to 615 s each on 16 vCPUs (AMD EPYC, Intel Xeon).", "r²SCAN+rVV10 single point on a slab in our DFT code, with a search for lower electronic states, 2 runs (64 to 76 atoms): 120 to 202 s each on 16 vCPUs (AMD EPYC, Intel Xeon).", "optB88-vdW single point on a slab in our DFT code, with a search for lower electronic states, 2 runs (64 to 76 atoms): 29 to 31 s each on 16 vCPUs (AMD EPYC).", "RPBE single point on a slab in our DFT code, with a search for lower electronic states, 2 runs (64 to 76 atoms): 24 to 130 s each on 16 vCPUs (AMD EPYC, Intel Xeon).", "searches for saddles and their ends with a learned potential, and not DFT (76 atoms): 17 s on one shared H100.", "rev-vdW-DF2 force constants of an adsorbate by finite differences in our DFT code, 2 runs (76 atoms): 463 to 1,310 s each on 16 vCPUs (Intel Xeon)."]}